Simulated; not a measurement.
{"formula": "LiO2", "space_group": "Pbca", "property": "elastic stiffness", "method": {"name": "r²SCAN, from the stresses under strains of about 1% with the atoms relaxed, at 0 K", "program": "dft", "known_error": "In our tests of r²SCAN on semiconductors and insulators without moments, the bulk modulus was typically 6% from the measured one (167 crystals), and the shear modulus 4%, mostly too high (57)."}, "notes": ["The constants are the independent ones, in Voigt's notation, with x along a and y in the plane of a and b.", "The first three moduli are a polycrystal's, as Hill's means of Reuss's and Voigt's bounds, and they give the sound speeds and the Debye temperature. The hydrostatic bulk modulus is a single crystal's, in the limit of zero pressure. The minimum conductivity is Cahill's estimate of what vibrations alone would carry in the same solid fully disordered, at high temperature, and isn't the crystal's.", "An elastically stable crystal can still have unstable vibrations."], "caution": "Some of these results are doubtful; see the notes after them.", "structure": {"cell": {"a": 5.138, "b": 5.957, "c": 7.368}, "sites": [["Li", "8c", 0.0873, 0.2008, 0.12], ["O", "8c", 0.0888, -0.0059, 0.3374], ["O", "8c", 0.242, 0.0402, 0.4774]], "relaxed_in": "r²SCAN", "starting_structure": "a guess, made by putting other elements into another crystal's structure, and relaxing or resizing it with learned potentials"}, "values": {"bulk_modulus_GPa": 57.3, "shear_modulus_GPa": 27.5, "young_modulus_GPa": 71.2, "poisson_ratio": 0.29, "elastically_stable": true, "elastic_constants_GPa": {"C11": 95.4, "C12": 13.0, "C13": 46.9, "C22": 133, "C23": 32.6, "C33": 107, "C44": 21.9, "C55": 45.4, "C66": 11.0}, "density_g_per_cm3": 2.29, "hydrostatic_bulk_modulus_GPa": 56.9, "bulk_modulus_bounds_GPa": [56.9, 57.8], "shear_modulus_bounds_GPa": [23.2, 31.9], "universal_anisotropy_index": 1.9, "bulk_over_shear_modulus": 2.08, "young_moduli_along_x_y_z_GPa": [74.8, 123, 78.3], "linear_compressibilities_along_x_y_z_per_TPa": [7.59, 5.71, 4.3], "longitudinal_sound_speed_km_per_s": 6.4, "transverse_sound_speed_km_per_s": 3.47, "mean_sound_speed_km_per_s": 3.87, "debye_temperature_K": 546, "minimum_lattice_thermal_conductivity_W_per_m_K": 1.7}, "ground_state": {"method": "r²SCAN", "program": "dft", "energy_above_hull_meV_per_atom": 97, "magnetic_order": "none"}, "notes_on_the_results": {"notes": ["The crystal is so anisotropic that its polycrystal's shear modulus, and what follows from that, is only a rough guide.", "The remaining notes are on the crystal's structure and ground state.", "Another structure of this formula, one from the Materials Project in space group Pnnm, lies 56 meV per atom below the crystal.", "At its size, the gap in r²SCAN is typically 20 to 40% too narrow, by our tests, and can be under half the real one."]}, "run_times": {"this_property": ["r²SCAN relaxation in a fixed cell for the elastic constants, 7 runs (24 atoms, 240 k-points): from 14 s (1 step) to 54 s (6 steps) on 16 vCPUs (Intel Xeon), summing to 3.8 min."]}}